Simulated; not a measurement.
{"formula": "LiInGe", "space_group": "F-43m", "property": "relaxed structure and formation energy", "method": {"name": "r²SCAN", "program": "dft", "known_error": "On alloys and other crystals with few anions or none in our tests, it missed measured formation enthalpies by 0.05 eV per atom and volumes by 1.5% on average. Its competing phases and elements may have used one too. Put on one zero, their energies agreed within 0.13 meV per atom in nine of ten, but about one magnetic run in fifty ended in another state."}, "notes": ["A learned potential took the relaxation's first steps, and DFT finished it. No distortion of lower symmetry was looked for, except any that an order of spins or orbitals brings, so the crystal may be unstable against one.", "The hull is built from a list of measured and predicted phases of these elements, in the same method. Most of those were relaxed by a learned potential and then loosely by DFT, which in a few left the potential's cell as it was.", "The formation energy is relative to bcc Li, tetragonal In and diamond Ge."], "caution": "Some of these results are doubtful; see the notes after them.", "structure": {"cell": {"a": 6.319}, "sites": [["Li", "4a", 0, 0, 0], ["In", "4b", 0.5, 0.5, 0.5], ["Ge", "4c", 0.25, 0.25, 0.25]], "relaxed_in": "r²SCAN", "before_relaxation": {"source": "a calculated one from the Materials Project", "space_group": "F-43m", "cell": {"a": 6.313}, "sites": [["Li", "4a", 0, 0, 0], ["In", "4b", 0.5, 0.5, 0.5], ["Ge", "4c", 0.25, 0.25, 0.25]]}}, "values": {"formation_energy_eV_per_atom": -0.327, "energy_above_hull_meV_per_atom": 0, "cohesive_energy_eV_per_atom": 2.95, "band_gap_eV": 0.0, "states_at_fermi_level_per_eV_per_atom": 0.001, "unenhanced_sommerfeld_coefficient_mJ_per_K2_per_mol_of_atoms": 0.002, "density_g_per_cm3": 5.12, "volume_Å3_per_atom": 21.02, "magnetic_order": "none", "dimensions_of_bonding": 3, "is_polar": false, "nearest_neighbours_Å": {"In–Ge": 2.74, "Li–Ge": 2.74}, "neighbours": {"Li": "4 Ge at 2.74 Å and 6 In at 3.16 Å", "In": "4 Ge at 2.74 Å and 6 Li at 3.16 Å", "Ge": "4 In at 2.74 Å and 4 Li at 2.74 Å"}, "lowest_mixture_of_other_formulas": [{"formula": "Li5In6", "space_group": "P-1", "share_of_atoms": 0.611, "formation_energy_eV_per_atom": -0.364, "structure_is_from": "our own calculations"}, {"formula": "Ge", "share_of_atoms": 0.278}, {"formula": "LiGe", "space_group": "I4_1/a", "share_of_atoms": 0.111, "formation_energy_eV_per_atom": -0.302, "structure_is_from": "the Materials Project"}], "energy_above_that_mixture_meV_per_atom": -71}, "notes_on_the_results": {"notes": ["The states at the Fermi level are averaged over about 0.1 eV. The mesh of k-points doesn't resolve so few, so they and the Sommerfeld coefficient are only rough.", "Learned potentials relaxed some other structures of this formula and put them higher, and DFT didn't calculate them, so one may still be lower. The nearest is in space group P6_3mc, and is estimated to lie about 50 meV per atom higher.", "The relaxed crystal is itself among the listed phases, one from the Materials Project, and the Materials Project or the COD lists a sample in its space group.", "No moments survive from a start with parallel spins.", "Any gap is under 0.05 eV, as the valence and conduction bands touch or nearly do. They are at most 0.01 eV apart.", "Its bands, in r²SCAN, touch or overlap only slightly, and that functional can close a real gap."]}, "run_times": {"relaxation_and_ground_state": ["r²SCAN single point, 3 runs (3 atoms): from 5 s (5×5×5 k-mesh, spin-polarised) to 8 s (8×8×8 k-mesh, spin-polarised, light settings) on 4 vCPUs, summing to 18 s.", "r²SCAN relaxation, 2 runs (3 atoms, 4 steps): 8 s (9×9×9 k-mesh) and 15 s (15×15×15 k-mesh) on 4 vCPUs (AMD EPYC).", "r²SCAN single point with band energies, 3 runs (3 atoms, 9×9×9 k-mesh): from 5 s (bands at 9 k-points) to 9 s (bands at 376 k-points) on 4 vCPUs (AMD EPYC), summing to 21 s.", "Together these used 4.1 vCPU-minutes."]}}